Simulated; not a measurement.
{"formula": "Y2AuZn5", "space_group": "Cmcm", "property": "Mössbauer parameters", "of": {"nucleus": "197Au"}, "method": {"name": "r²SCAN", "program": "dft", "known_error": "Those of linear gold(I) were 11 to 38% too small, and those of square-planar gold(III) up to 1.9 mm/s off, most of all where the measured one is near zero."}, "notes": ["Spin–orbit coupling is left out, which can move the gradients at and beside Au. In our tests it moved some heavy elements' by next to nothing, and Bi's in Bi₂Se₃ by over half.", "The line was fitted to shifts from −1.47 to +2.45 mm/s, so one outside that range may be further off."], "structure": {"cell": {"a": 4.203, "b": 16.037, "c": 8.918}, "sites": [["Y", "4a", 0, 0, 0], ["Y", "4c", 0, 0.1956, 0.25], ["Au", "4c", 0, 0.5518, 0.25], ["Zn", "4c", 0, 0.3929, 0.25], ["Zn", "8f", 0, 0.1881, 0.6089], ["Zn", "8f", 0, 0.3477, 0.5199]], "relaxed_in": "r²SCAN", "starting_structure": "a calculated one from the Alexandria database"}, "values": {"sites": {"Au": {"isomer_shift_mm_per_s": null, "quadrupole_splitting_mm_per_s": 2.74, "Vzz_1e21_V_per_m2": 25.7, "asymmetry": 0.17, "Vzz_axis": "along a"}}}, "ground_state": {"method": "r²SCAN", "program": "dft", "energy_above_hull_meV_per_atom": 17, "magnetic_order": "none"}, "notes_on_the_results": {"notes": ["The parameters are for atoms at rest. Velocities are for the γ ray of 77.3 keV. The splitting has the sign of eQVzz, for the ground level's tabulated quadrupole moment Q of +547 mb (Stone, IAEA, INDC(NDS)-0833, 2021).", "At Au the isomer shift comes out as +5.23 mm/s.", "By Löwdin's projections in the DFT code, Au's d orbitals hold 9.65 electrons, and dxy + dx²−y² − (dxz + dyz)/2 − dz² is 0.00, with z along the axis of Vzz. These counts move charge from anions to cations, so they compare only between sites with like neighbours, and to about 0.03 electron. A positive imbalance makes Vzz more positive, but uneven p orbitals, which aren't counted, often outweigh it.", "The isomer shift is against a source in Pt, from the density at the nucleus by a straight line that is fitted to the measured shifts of 12 sites. It misses those by nearly a fifth of their range, so the shift isn't given as a value."]}, "run_times": {"this_property": ["r²SCAN single point with electric field gradients (16 atoms, 600 k-points): 1.8 min on 4 vCPUs (Intel Xeon).", "r²SCAN single point with electric field gradients on a coarser k-mesh as a check (16 atoms, 288 k-points): 65 s on 4 vCPUs (Intel Xeon).", "r²SCAN single point (16 atoms, 288 k-points): 22 s on 16 vCPUs (AMD EPYC).", "Together these used 17 vCPU-minutes."]}}